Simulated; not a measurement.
{"series": "O₂ molecules in amorphous In–Ga–Zn oxide (In:Ga:Zn = 2:1:2)", "what_changes": "the site", "about": "These values are gathered from the members' own records, and the series may have further members that aren't given here. A pair of members is compared in the methods that have both. The methods disagree on it if two put it in opposite orders, each by more than any stated margin, and it's otherwise too close to tell if one is within that margin. Signs are counted likewise. A percentage is null where the mean size is within the margin. Agreement between methods doesn't show that they're right.", "quantities": [{"quantity": "the barrier of the lowest hop found at charge 0 (O₂ moves to another place), in eV"}, {"quantity": "the level (0/−2) from the conduction edge, in eV", "methods_and_checks": ["Plane-wave PAW DFT in our DFT code, in periodic amorphous cells of about 72 metal atoms that a learned potential quenched and r²SCAN relaxed. r²SCAN found the structures, and the hybrids are single points there. DD-PBE0 has 1/ε∞ of exact exchange, and HISS is a double range-separated hybrid. Each site is an O that was chosen beside its cell's widest void. \"HSE06, relaxed\" is no single point, but has each structure converged again in HSE06. At each charge DFT relaxed starting structures about the site. Where a first round of those gave a form of the wanted sort, with an even number of electrons, a learned potential proposed more. The lowest form of that sort was taken, which needn't be the lowest in the cell. Where hops were searched, it then settled, step by step, into any lower minimum that it reaches with its charge kept, either over less than 0.2 eV or, if that minimum is no hop away, by a way no higher than its lowest hop. The film wasn't annealed about it. The two added O stay bonded: as a molecule at 0, a superoxide at −1 and a peroxide at −2. Unlike other even forms, the molecule was relaxed with spin, as a triplet, and has to keep at least 1.4 of its spin of 2 on its own atoms. Two separate added O may lie lower, and so may the charge −4, as two oxide ions. The first starts lay within about 3.5 Å of the chosen O, and were followed wherever they relaxed to. No dispersion correction was added, which would lower a molecule's energy in the film. Its turning and rattling are treated as harmonic vibrations, which is crude in a wide void. A formation energy has the Fermi level at the same method's conduction edge, counts O from ½O₂ at rest, and has Kumagai and Oba's correction for a charge's images. A level (q/q′) is the Fermi level at which those charges' lowest forms tie. Unless they say otherwise, levels are counted from the same method's conduction edge in the perfect cell, with its atoms at rest, so a positive one is in the band. The valence edge is that cell's highest filled level, and a level under it means that the holes would rather be in the band. Two charges' forms may lie at different places, and what is calculated from both then includes the energy of that move. A site that has no such form, as one that traps nothing, has no value. At 30 sites of ten such defects in three compositions, r²SCAN's search was repeated with up to twice the starts and other random shakes. Of their 55 forms, 51 kept their energy within 0.05 eV. The other four differed by 0.3 to 0.5 eV (20 to 35% of r²SCAN's mean gap), two each way, so a search can miss a lower form. In cells four times as large, relaxed again in r²SCAN at the lower cutoff and with no new search, 55 formation energies moved by 0.13 eV, and 39 levels by 0.12 (root mean squares; both about 9% of that gap). Those of charged added O, of two holes and of two trapped electrons moved by up to 0.5. At the same structures, 16 r²SCAN levels differed in VASP by 0.04 eV, and 47 formation energies by 0.08 (root mean squares; 3 and 6% of that gap). From each method's conduction edge, 27 two-electron levels of added O, and of N, F or Cl in an O's place, lay on average 0.60 eV higher in r²SCAN than in the RPA with G₀W₀'s edge, and 0.42 higher in HSE06 (20 and 14% of G₀W₀'s gap). DD-PBE0's and HISS's differed from the RPA's by 2 and 4% of it (root mean squares). No energy or level of this defect in an amorphous film was compared with a measurement, so those and their trends with composition are unchecked. We found no sound measured energy of a peroxide of In, Ga or Zn. In crystals, the enthalpies of making Li₂O₂, SrO₂ and BaO₂ from their metals' oxides and O₂ were compared with measured ones, at 298 K and with r²SCAN's harmonic modes. HSE06's were too high by 0.29 eV for each added O (a root mean square; 49% of their size), which misses our bar of 0.2 eV, DD-PBE0's by 49%, HISS's by 41% and r²SCAN's by 27%. HSE06's changes between metals were off by 17% of the measured changes, within our bar of 50%. HSE06's gap of amorphous InGaZnO₄ is 21% under measured ones, and DD-PBE0's and HISS's are 8 to 9% over."], "members": [{"member": "cell 1, site 118", "note": "Its charges' forms lie 4.9 Å apart.", "r²SCAN": -0.43, "HSE06": -0.63, "DD-PBE0": -0.99, "HSE06, relaxed": -0.66}, {"member": "cell 2, site 118", "note": "One of its forms is shallow in r²SCAN.", "r²SCAN": -0.18, "HSE06": -0.45, "DD-PBE0": -0.81}, {"member": "cell 3, site 156", "note": "Its charges' forms lie 3.8 Å apart.", "r²SCAN": -0.32, "HSE06": -0.51, "DD-PBE0": -0.87, "HSE06, relaxed": -0.52}, {"member": "cell 4, site 116", "note": "Its defect led to a lower form of the cell. Its charges' forms lie 2.7 Å apart.", "r²SCAN": -0.44, "HSE06": -0.7, "DD-PBE0": -1.08, "HSE06, relaxed": -0.75}, {"member": "cell 5, site 91", "note": "Its charges' forms lie 4.0 Å apart.", "r²SCAN": -0.03, "HSE06": -0.28, "DD-PBE0": -0.64, "HSE06, relaxed": -0.3}, {"member": "cell 6, site 149", "note": "One of its forms is shallow in r²SCAN.", "r²SCAN": 0.05, "HSE06": -0.04, "DD-PBE0": -0.4, "HSE06, relaxed": -0.07}, {"member": "cell 7, site 152", "r²SCAN": -0.32, "HSE06": -0.56, "DD-PBE0": -0.93, "HSE06, relaxed": -0.56}], "agreement": {"margin": 0.05, "all methods": {"on_each_member's_sign": {"agree": 5, "disagree": 0, "too_close_to_tell": 2}, "on_each_pair's_order": {"agree": 17, "disagree": 0, "too_close_to_tell": 4}}, "HSE06 against r²SCAN": {"on_each_member's_sign": {"agree": 5, "disagree": 0, "too_close_to_tell": 2}, "on_each_pair's_order": {"agree": 19, "disagree": 0, "too_close_to_tell": 2}, "mean_difference": -0.214, "mean_absolute_difference_as_percent_of_the_mean_size": 84.7, "mean_absolute_difference_in_changes_between_members_as_percent_of_their_mean_size": 30.3}, "DD-PBE0 against r²SCAN": {"on_each_member's_sign": {"agree": 5, "disagree": 0, "too_close_to_tell": 2}, "on_each_pair's_order": {"agree": 19, "disagree": 0, "too_close_to_tell": 2}, "mean_difference": -0.579, "mean_absolute_difference_as_percent_of_the_mean_size": 228.8, "mean_absolute_difference_in_changes_between_members_as_percent_of_their_mean_size": 32.4}, "HSE06, relaxed against r²SCAN": {"on_each_member's_sign": {"agree": 4, "disagree": 0, "too_close_to_tell": 2}, "on_each_pair's_order": {"agree": 13, "disagree": 0, "too_close_to_tell": 2}, "mean_difference": -0.228, "mean_absolute_difference_as_percent_of_the_mean_size": 86.2, "mean_absolute_difference_in_changes_between_members_as_percent_of_their_mean_size": 32.1}}}, {"quantity": "the level (0/−1) from the conduction edge, in eV", "methods_and_checks": ["Plane-wave PAW DFT in our DFT code, in periodic amorphous cells of about 72 metal atoms that a learned potential quenched and r²SCAN relaxed. r²SCAN found the structures, and the hybrids are single points there. DD-PBE0 has 1/ε∞ of exact exchange, and HISS is a double range-separated hybrid. Each site is an O that was chosen beside its cell's widest void. \"HSE06, relaxed\" is no single point, but has each structure converged again in HSE06. At each charge DFT relaxed starting structures about the site. Where a first round of those gave a form of the wanted sort, with an even number of electrons, a learned potential proposed more. The lowest form of that sort was taken, which needn't be the lowest in the cell. Where hops were searched, it then settled, step by step, into any lower minimum that it reaches with its charge kept, either over less than 0.2 eV or, if that minimum is no hop away, by a way no higher than its lowest hop. The film wasn't annealed about it. The two added O stay bonded: as a molecule at 0, a superoxide at −1 and a peroxide at −2. Unlike other even forms, the molecule was relaxed with spin, as a triplet, and has to keep at least 1.4 of its spin of 2 on its own atoms. Two separate added O may lie lower, and so may the charge −4, as two oxide ions. The first starts lay within about 3.5 Å of the chosen O, and were followed wherever they relaxed to. No dispersion correction was added, which would lower a molecule's energy in the film. Its turning and rattling are treated as harmonic vibrations, which is crude in a wide void. A formation energy has the Fermi level at the same method's conduction edge, counts O from ½O₂ at rest, and has Kumagai and Oba's correction for a charge's images. A level (q/q′) is the Fermi level at which those charges' lowest forms tie. Unless they say otherwise, levels are counted from the same method's conduction edge in the perfect cell, with its atoms at rest, so a positive one is in the band. The valence edge is that cell's highest filled level, and a level under it means that the holes would rather be in the band. Two charges' forms may lie at different places, and what is calculated from both then includes the energy of that move. A site that has no such form, as one that traps nothing, has no value. At 30 sites of ten such defects in three compositions, r²SCAN's search was repeated with up to twice the starts and other random shakes. Of their 55 forms, 51 kept their energy within 0.05 eV. The other four differed by 0.3 to 0.5 eV (20 to 35% of r²SCAN's mean gap), two each way, so a search can miss a lower form. In cells four times as large, relaxed again in r²SCAN at the lower cutoff and with no new search, 55 formation energies moved by 0.13 eV, and 39 levels by 0.12 (root mean squares; both about 9% of that gap). Those of charged added O, of two holes and of two trapped electrons moved by up to 0.5. At the same structures, 16 r²SCAN levels differed in VASP by 0.04 eV, and 47 formation energies by 0.08 (root mean squares; 3 and 6% of that gap). From each method's conduction edge, 27 two-electron levels of added O, and of N, F or Cl in an O's place, lay on average 0.60 eV higher in r²SCAN than in the RPA with G₀W₀'s edge, and 0.42 higher in HSE06 (20 and 14% of G₀W₀'s gap). DD-PBE0's and HISS's differed from the RPA's by 2 and 4% of it (root mean squares). No energy or level of this defect in an amorphous film was compared with a measurement, so those and their trends with composition are unchecked. We found no sound measured energy of a peroxide of In, Ga or Zn. In crystals, the enthalpies of making Li₂O₂, SrO₂ and BaO₂ from their metals' oxides and O₂ were compared with measured ones, at 298 K and with r²SCAN's harmonic modes. HSE06's were too high by 0.29 eV for each added O (a root mean square; 49% of their size), which misses our bar of 0.2 eV, DD-PBE0's by 49%, HISS's by 41% and r²SCAN's by 27%. HSE06's changes between metals were off by 17% of the measured changes, within our bar of 50%. HSE06's gap of amorphous InGaZnO₄ is 21% under measured ones, and DD-PBE0's and HISS's are 8 to 9% over."], "members": [{"member": "cell 1, site 118", "note": "Its charges' forms lie 4.9 Å apart.", "r²SCAN": -0.54, "HSE06": -0.68, "DD-PBE0": -1.04, "HSE06, relaxed": -0.72}, {"member": "cell 2, site 118", "r²SCAN": -0.42, "HSE06": -0.72, "DD-PBE0": -1.09}, {"member": "cell 3, site 156", "note": "Its charges' forms lie 4.2 Å apart.", "r²SCAN": -0.39, "HSE06": -0.59, "DD-PBE0": -0.95, "HSE06, relaxed": -0.61}, {"member": "cell 4, site 116", "note": "Its defect led to a lower form of the cell.", "r²SCAN": -0.12, "HSE06": -0.38, "DD-PBE0": -0.75, "HSE06, relaxed": -0.43}, {"member": "cell 5, site 91", "note": "One of its forms is shallow in r²SCAN.", "r²SCAN": -0.14, "HSE06": -0.37, "DD-PBE0": -0.73, "HSE06, relaxed": -0.4}, {"member": "cell 6, site 149", "r²SCAN": -0.19, "HSE06": -0.26, "DD-PBE0": -0.63, "HSE06, relaxed": -0.29}, {"member": "cell 7, site 152", "r²SCAN": -0.57, "HSE06": -0.81, "DD-PBE0": -1.18, "HSE06, relaxed": -0.79}], "agreement": {"margin": 0.05, "all methods": {"on_each_member's_sign": {"agree": 7, "disagree": 0}, "on_each_pair's_order": {"agree": 15, "disagree": 2, "too_close_to_tell": 4}}, "HSE06 against r²SCAN": {"on_each_member's_sign": {"agree": 7, "disagree": 0}, "on_each_pair's_order": {"agree": 15, "disagree": 1, "too_close_to_tell": 5}, "mean_difference": -0.206, "mean_absolute_difference_as_percent_of_the_mean_size": 60.8, "mean_absolute_difference_in_changes_between_members_as_percent_of_their_mean_size": 40.8}, "DD-PBE0 against r²SCAN": {"on_each_member's_sign": {"agree": 7, "disagree": 0}, "on_each_pair's_order": {"agree": 15, "disagree": 1, "too_close_to_tell": 5}, "mean_difference": -0.571, "mean_absolute_difference_as_percent_of_the_mean_size": 168.8, "mean_absolute_difference_in_changes_between_members_as_percent_of_their_mean_size": 42.0}, "HSE06, relaxed against r²SCAN": {"on_each_member's_sign": {"agree": 6, "disagree": 0}, "on_each_pair's_order": {"agree": 11, "disagree": 1, "too_close_to_tell": 3}, "mean_difference": -0.215, "mean_absolute_difference_as_percent_of_the_mean_size": 66.2, "mean_absolute_difference_in_changes_between_members_as_percent_of_their_mean_size": 35.3}}}, {"quantity": "the level (−1/−2) from the conduction edge, in eV", "methods_and_checks": ["Plane-wave PAW DFT in our DFT code, in periodic amorphous cells of about 72 metal atoms that a learned potential quenched and r²SCAN relaxed. r²SCAN found the structures, and the hybrids are single points there. DD-PBE0 has 1/ε∞ of exact exchange, and HISS is a double range-separated hybrid. Each site is an O that was chosen beside its cell's widest void. \"HSE06, relaxed\" is no single point, but has each structure converged again in HSE06. At each charge DFT relaxed starting structures about the site. Where a first round of those gave a form of the wanted sort, with an even number of electrons, a learned potential proposed more. The lowest form of that sort was taken, which needn't be the lowest in the cell. Where hops were searched, it then settled, step by step, into any lower minimum that it reaches with its charge kept, either over less than 0.2 eV or, if that minimum is no hop away, by a way no higher than its lowest hop. The film wasn't annealed about it. The two added O stay bonded: as a molecule at 0, a superoxide at −1 and a peroxide at −2. Unlike other even forms, the molecule was relaxed with spin, as a triplet, and has to keep at least 1.4 of its spin of 2 on its own atoms. Two separate added O may lie lower, and so may the charge −4, as two oxide ions. The first starts lay within about 3.5 Å of the chosen O, and were followed wherever they relaxed to. No dispersion correction was added, which would lower a molecule's energy in the film. Its turning and rattling are treated as harmonic vibrations, which is crude in a wide void. A formation energy has the Fermi level at the same method's conduction edge, counts O from ½O₂ at rest, and has Kumagai and Oba's correction for a charge's images. A level (q/q′) is the Fermi level at which those charges' lowest forms tie. Unless they say otherwise, levels are counted from the same method's conduction edge in the perfect cell, with its atoms at rest, so a positive one is in the band. The valence edge is that cell's highest filled level, and a level under it means that the holes would rather be in the band. Two charges' forms may lie at different places, and what is calculated from both then includes the energy of that move. A site that has no such form, as one that traps nothing, has no value. At 30 sites of ten such defects in three compositions, r²SCAN's search was repeated with up to twice the starts and other random shakes. Of their 55 forms, 51 kept their energy within 0.05 eV. The other four differed by 0.3 to 0.5 eV (20 to 35% of r²SCAN's mean gap), two each way, so a search can miss a lower form. In cells four times as large, relaxed again in r²SCAN at the lower cutoff and with no new search, 55 formation energies moved by 0.13 eV, and 39 levels by 0.12 (root mean squares; both about 9% of that gap). Those of charged added O, of two holes and of two trapped electrons moved by up to 0.5. At the same structures, 16 r²SCAN levels differed in VASP by 0.04 eV, and 47 formation energies by 0.08 (root mean squares; 3 and 6% of that gap). From each method's conduction edge, 27 two-electron levels of added O, and of N, F or Cl in an O's place, lay on average 0.60 eV higher in r²SCAN than in the RPA with G₀W₀'s edge, and 0.42 higher in HSE06 (20 and 14% of G₀W₀'s gap). DD-PBE0's and HISS's differed from the RPA's by 2 and 4% of it (root mean squares). No energy or level of this defect in an amorphous film was compared with a measurement, so those and their trends with composition are unchecked. We found no sound measured energy of a peroxide of In, Ga or Zn. In crystals, the enthalpies of making Li₂O₂, SrO₂ and BaO₂ from their metals' oxides and O₂ were compared with measured ones, at 298 K and with r²SCAN's harmonic modes. HSE06's were too high by 0.29 eV for each added O (a root mean square; 49% of their size), which misses our bar of 0.2 eV, DD-PBE0's by 49%, HISS's by 41% and r²SCAN's by 27%. HSE06's changes between metals were off by 17% of the measured changes, within our bar of 50%. HSE06's gap of amorphous InGaZnO₄ is 21% under measured ones, and DD-PBE0's and HISS's are 8 to 9% over."], "members": [{"member": "cell 1, site 118", "r²SCAN": -0.32, "HSE06": -0.57, "DD-PBE0": -0.94, "HSE06, relaxed": -0.61}, {"member": "cell 2, site 118", "note": "One of its forms is shallow in r²SCAN.", "r²SCAN": 0.05, "HSE06": -0.18, "DD-PBE0": -0.54, "HSE06, relaxed": -0.18}, {"member": "cell 3, site 156", "r²SCAN": -0.26, "HSE06": -0.42, "DD-PBE0": -0.78, "HSE06, relaxed": -0.44}, {"member": "cell 4, site 116", "note": "Its defect led to a lower form of the cell. Its charges' forms lie 2.8 Å apart.", "r²SCAN": -0.76, "HSE06": -1.03, "DD-PBE0": -1.4, "HSE06, relaxed": -1.07}, {"member": "cell 5, site 91", "note": "Its charges' forms lie 4.0 Å apart. One of its forms is shallow in r²SCAN.", "r²SCAN": 0.09, "HSE06": -0.18, "DD-PBE0": -0.55, "HSE06, relaxed": -0.2}, {"member": "cell 6, site 149", "note": "One of its forms is shallow in r²SCAN.", "r²SCAN": 0.29, "HSE06": 0.18, "DD-PBE0": -0.16, "HSE06, relaxed": 0.15}, {"member": "cell 7, site 152", "r²SCAN": -0.06, "HSE06": -0.31, "DD-PBE0": -0.68, "HSE06, relaxed": -0.33}], "agreement": {"margin": 0.05, "all methods": {"on_each_member's_sign": {"agree": 4, "disagree": 2, "too_close_to_tell": 1}, "on_each_pair's_order": {"agree": 19, "disagree": 0, "too_close_to_tell": 2}}, "HSE06 against r²SCAN": {"on_each_member's_sign": {"agree": 5, "disagree": 1, "too_close_to_tell": 1}, "on_each_pair's_order": {"agree": 20, "disagree": 0, "too_close_to_tell": 1}, "mean_difference": -0.22, "mean_absolute_difference_as_percent_of_the_mean_size": 84.2, "mean_absolute_difference_in_changes_between_members_as_percent_of_their_mean_size": 16.8}, "DD-PBE0 against r²SCAN": {"on_each_member's_sign": {"agree": 4, "disagree": 2, "too_close_to_tell": 1}, "on_each_pair's_order": {"agree": 20, "disagree": 0, "too_close_to_tell": 1}, "mean_difference": -0.583, "mean_absolute_difference_as_percent_of_the_mean_size": 223.0, "mean_absolute_difference_in_changes_between_members_as_percent_of_their_mean_size": 19.6}, "HSE06, relaxed against r²SCAN": {"on_each_member's_sign": {"agree": 5, "disagree": 1, "too_close_to_tell": 1}, "on_each_pair's_order": {"agree": 20, "disagree": 0, "too_close_to_tell": 1}, "mean_difference": -0.244, "mean_absolute_difference_as_percent_of_the_mean_size": 93.4, "mean_absolute_difference_in_changes_between_members_as_percent_of_their_mean_size": 18.5}}}, {"quantity": "the correlation energy U, which is the second electron's level less the first's, in eV", "methods_and_checks": ["Plane-wave PAW DFT in our DFT code, in periodic amorphous cells of about 72 metal atoms that a learned potential quenched and r²SCAN relaxed. r²SCAN found the structures, and the hybrids are single points there. DD-PBE0 has 1/ε∞ of exact exchange, and HISS is a double range-separated hybrid. Each site is an O that was chosen beside its cell's widest void. \"HSE06, relaxed\" is no single point, but has each structure converged again in HSE06. At each charge DFT relaxed starting structures about the site. Where a first round of those gave a form of the wanted sort, with an even number of electrons, a learned potential proposed more. The lowest form of that sort was taken, which needn't be the lowest in the cell. Where hops were searched, it then settled, step by step, into any lower minimum that it reaches with its charge kept, either over less than 0.2 eV or, if that minimum is no hop away, by a way no higher than its lowest hop. The film wasn't annealed about it. The two added O stay bonded: as a molecule at 0, a superoxide at −1 and a peroxide at −2. Unlike other even forms, the molecule was relaxed with spin, as a triplet, and has to keep at least 1.4 of its spin of 2 on its own atoms. Two separate added O may lie lower, and so may the charge −4, as two oxide ions. The first starts lay within about 3.5 Å of the chosen O, and were followed wherever they relaxed to. No dispersion correction was added, which would lower a molecule's energy in the film. Its turning and rattling are treated as harmonic vibrations, which is crude in a wide void. A formation energy has the Fermi level at the same method's conduction edge, counts O from ½O₂ at rest, and has Kumagai and Oba's correction for a charge's images. A level (q/q′) is the Fermi level at which those charges' lowest forms tie. Unless they say otherwise, levels are counted from the same method's conduction edge in the perfect cell, with its atoms at rest, so a positive one is in the band. The valence edge is that cell's highest filled level, and a level under it means that the holes would rather be in the band. Two charges' forms may lie at different places, and what is calculated from both then includes the energy of that move. A site that has no such form, as one that traps nothing, has no value. At 30 sites of ten such defects in three compositions, r²SCAN's search was repeated with up to twice the starts and other random shakes. Of their 55 forms, 51 kept their energy within 0.05 eV. The other four differed by 0.3 to 0.5 eV (20 to 35% of r²SCAN's mean gap), two each way, so a search can miss a lower form. In cells four times as large, relaxed again in r²SCAN at the lower cutoff and with no new search, 55 formation energies moved by 0.13 eV, and 39 levels by 0.12 (root mean squares; both about 9% of that gap). Those of charged added O, of two holes and of two trapped electrons moved by up to 0.5. At the same structures, 16 r²SCAN levels differed in VASP by 0.04 eV, and 47 formation energies by 0.08 (root mean squares; 3 and 6% of that gap). From each method's conduction edge, 27 two-electron levels of added O, and of N, F or Cl in an O's place, lay on average 0.60 eV higher in r²SCAN than in the RPA with G₀W₀'s edge, and 0.42 higher in HSE06 (20 and 14% of G₀W₀'s gap). DD-PBE0's and HISS's differed from the RPA's by 2 and 4% of it (root mean squares). No energy or level of this defect in an amorphous film was compared with a measurement, so those and their trends with composition are unchecked. We found no sound measured energy of a peroxide of In, Ga or Zn. In crystals, the enthalpies of making Li₂O₂, SrO₂ and BaO₂ from their metals' oxides and O₂ were compared with measured ones, at 298 K and with r²SCAN's harmonic modes. HSE06's were too high by 0.29 eV for each added O (a root mean square; 49% of their size), which misses our bar of 0.2 eV, DD-PBE0's by 49%, HISS's by 41% and r²SCAN's by 27%. HSE06's changes between metals were off by 17% of the measured changes, within our bar of 50%. HSE06's gap of amorphous InGaZnO₄ is 21% under measured ones, and DD-PBE0's and HISS's are 8 to 9% over."], "members": [{"member": "cell 1, site 118", "note": "Its charges' forms lie up to 4.9 Å apart.", "r²SCAN": 0.22, "HSE06": 0.11, "DD-PBE0": 0.1, "HSE06, relaxed": 0.11}, {"member": "cell 2, site 118", "note": "One of its forms is shallow in r²SCAN.", "r²SCAN": 0.47, "HSE06": 0.54, "DD-PBE0": 0.54}, {"member": "cell 3, site 156", "note": "Its charges' forms lie up to 4.2 Å apart.", "r²SCAN": 0.13, "HSE06": 0.17, "DD-PBE0": 0.17, "HSE06, relaxed": 0.17}, {"member": "cell 4, site 116", "note": "Its defect led to a lower form of the cell. Its charges' forms lie up to 2.8 Å apart.", "r²SCAN": -0.64, "HSE06": -0.64, "DD-PBE0": -0.65, "HSE06, relaxed": -0.64}, {"member": "cell 5, site 91", "note": "Its charges' forms lie up to 4.0 Å apart. One of its forms is shallow in r²SCAN.", "r²SCAN": 0.23, "HSE06": 0.19, "DD-PBE0": 0.18, "HSE06, relaxed": 0.19}, {"member": "cell 6, site 149", "note": "One of its forms is shallow in r²SCAN.", "r²SCAN": 0.48, "HSE06": 0.44, "DD-PBE0": 0.46, "HSE06, relaxed": 0.45}, {"member": "cell 7, site 152", "r²SCAN": 0.51, "HSE06": 0.51, "DD-PBE0": 0.5, "HSE06, relaxed": 0.46}], "agreement": {"margin": 0.05, "all methods": {"on_each_member's_sign": {"agree": 6, "disagree": 0, "too_close_to_tell": 1}, "on_each_pair's_order": {"agree": 15, "disagree": 1, "too_close_to_tell": 5}}, "HSE06 against r²SCAN": {"on_each_member's_sign": {"agree": 7, "disagree": 0}, "on_each_pair's_order": {"agree": 15, "disagree": 1, "too_close_to_tell": 5}, "mean_difference": -0.0114, "mean_absolute_difference_as_percent_of_the_mean_size": 11.2, "mean_absolute_difference_in_changes_between_members_as_percent_of_their_mean_size": 16.8}, "DD-PBE0 against r²SCAN": {"on_each_member's_sign": {"agree": 7, "disagree": 0}, "on_each_pair's_order": {"agree": 15, "disagree": 1, "too_close_to_tell": 5}, "mean_difference": -0.0143, "mean_absolute_difference_as_percent_of_the_mean_size": 11.9, "mean_absolute_difference_in_changes_between_members_as_percent_of_their_mean_size": 17.3}, "HSE06, relaxed against r²SCAN": {"on_each_member's_sign": {"agree": 6, "disagree": 0}, "on_each_pair's_order": {"agree": 11, "disagree": 1, "too_close_to_tell": 3}, "mean_difference": -0.0317, "mean_absolute_difference_as_percent_of_the_mean_size": 12.2, "mean_absolute_difference_in_changes_between_members_as_percent_of_their_mean_size": 13.4}}}, {"quantity": "the formation energy at charge 0, in eV", "methods_and_checks": ["Plane-wave PAW DFT in our DFT code, in periodic amorphous cells of about 72 metal atoms that a learned potential quenched and r²SCAN relaxed. r²SCAN found the structures, and the hybrids are single points there. DD-PBE0 has 1/ε∞ of exact exchange, and HISS is a double range-separated hybrid. Each site is an O that was chosen beside its cell's widest void. \"HSE06, relaxed\" is no single point, but has each structure converged again in HSE06. At each charge DFT relaxed starting structures about the site. Where a first round of those gave a form of the wanted sort, with an even number of electrons, a learned potential proposed more. The lowest form of that sort was taken, which needn't be the lowest in the cell. Where hops were searched, it then settled, step by step, into any lower minimum that it reaches with its charge kept, either over less than 0.2 eV or, if that minimum is no hop away, by a way no higher than its lowest hop. The film wasn't annealed about it. The two added O stay bonded: as a molecule at 0, a superoxide at −1 and a peroxide at −2. Unlike other even forms, the molecule was relaxed with spin, as a triplet, and has to keep at least 1.4 of its spin of 2 on its own atoms. Two separate added O may lie lower, and so may the charge −4, as two oxide ions. The first starts lay within about 3.5 Å of the chosen O, and were followed wherever they relaxed to. No dispersion correction was added, which would lower a molecule's energy in the film. Its turning and rattling are treated as harmonic vibrations, which is crude in a wide void. A formation energy has the Fermi level at the same method's conduction edge, counts O from ½O₂ at rest, and has Kumagai and Oba's correction for a charge's images. A level (q/q′) is the Fermi level at which those charges' lowest forms tie. Unless they say otherwise, levels are counted from the same method's conduction edge in the perfect cell, with its atoms at rest, so a positive one is in the band. The valence edge is that cell's highest filled level, and a level under it means that the holes would rather be in the band. Two charges' forms may lie at different places, and what is calculated from both then includes the energy of that move. A site that has no such form, as one that traps nothing, has no value. At 30 sites of ten such defects in three compositions, r²SCAN's search was repeated with up to twice the starts and other random shakes. Of their 55 forms, 51 kept their energy within 0.05 eV. The other four differed by 0.3 to 0.5 eV (20 to 35% of r²SCAN's mean gap), two each way, so a search can miss a lower form. In cells four times as large, relaxed again in r²SCAN at the lower cutoff and with no new search, 55 formation energies moved by 0.13 eV, and 39 levels by 0.12 (root mean squares; both about 9% of that gap). Those of charged added O, of two holes and of two trapped electrons moved by up to 0.5. At the same structures, 16 r²SCAN levels differed in VASP by 0.04 eV, and 47 formation energies by 0.08 (root mean squares; 3 and 6% of that gap). From each method's conduction edge, 27 two-electron levels of added O, and of N, F or Cl in an O's place, lay on average 0.60 eV higher in r²SCAN than in the RPA with G₀W₀'s edge, and 0.42 higher in HSE06 (20 and 14% of G₀W₀'s gap). DD-PBE0's and HISS's differed from the RPA's by 2 and 4% of it (root mean squares). No energy or level of this defect in an amorphous film was compared with a measurement, so those and their trends with composition are unchecked. We found no sound measured energy of a peroxide of In, Ga or Zn. In crystals, the enthalpies of making Li₂O₂, SrO₂ and BaO₂ from their metals' oxides and O₂ were compared with measured ones, at 298 K and with r²SCAN's harmonic modes. HSE06's were too high by 0.29 eV for each added O (a root mean square; 49% of their size), which misses our bar of 0.2 eV, DD-PBE0's by 49%, HISS's by 41% and r²SCAN's by 27%. HSE06's changes between metals were off by 17% of the measured changes, within our bar of 50%. HSE06's gap of amorphous InGaZnO₄ is 21% under measured ones, and DD-PBE0's and HISS's are 8 to 9% over."], "members": [{"member": "cell 1, site 118", "r²SCAN": 0.9, "HSE06": 1.42, "DD-PBE0": 1.4, "HSE06, relaxed": 1.4}, {"member": "cell 2, site 118", "r²SCAN": 0.56, "HSE06": 1.1, "DD-PBE0": 1.09}, {"member": "cell 3, site 156", "r²SCAN": 0.9, "HSE06": 1.42, "DD-PBE0": 1.4, "HSE06, relaxed": 1.38}, {"member": "cell 4, site 116", "note": "Its defect led to a lower form of the cell.", "r²SCAN": 0.82, "HSE06": 1.3, "DD-PBE0": 1.29, "HSE06, relaxed": 1.3}, {"member": "cell 5, site 91", "r²SCAN": 0.85, "HSE06": 1.39, "DD-PBE0": 1.37, "HSE06, relaxed": 1.37}, {"member": "cell 6, site 149", "r²SCAN": 0.01, "HSE06": 0.39, "DD-PBE0": 0.39, "HSE06, relaxed": 0.38}, {"member": "cell 7, site 152", "r²SCAN": 0.5, "HSE06": 1.0, "DD-PBE0": 0.98, "HSE06, relaxed": 0.92}], "agreement": {"margin": 0.05, "all methods": {"on_each_member's_sign": {"agree": 6, "disagree": 0, "too_close_to_tell": 1}, "on_each_pair's_order": {"agree": 17, "disagree": 0, "too_close_to_tell": 4}}, "HSE06 against r²SCAN": {"on_each_member's_sign": {"agree": 6, "disagree": 0, "too_close_to_tell": 1}, "on_each_pair's_order": {"agree": 17, "disagree": 0, "too_close_to_tell": 4}, "mean_difference": 0.497, "mean_absolute_difference_as_percent_of_the_mean_size": 76.7, "mean_absolute_difference_in_changes_between_members_as_percent_of_their_mean_size": 16.5}, "DD-PBE0 against r²SCAN": {"on_each_member's_sign": {"agree": 6, "disagree": 0, "too_close_to_tell": 1}, "on_each_pair's_order": {"agree": 17, "disagree": 0, "too_close_to_tell": 4}, "mean_difference": 0.483, "mean_absolute_difference_as_percent_of_the_mean_size": 74.4, "mean_absolute_difference_in_changes_between_members_as_percent_of_their_mean_size": 15.2}, "HSE06, relaxed against r²SCAN": {"on_each_member's_sign": {"agree": 5, "disagree": 0, "too_close_to_tell": 1}, "on_each_pair's_order": {"agree": 11, "disagree": 0, "too_close_to_tell": 4}, "mean_difference": 0.462, "mean_absolute_difference_as_percent_of_the_mean_size": 69.6, "mean_absolute_difference_in_changes_between_members_as_percent_of_their_mean_size": 17.4}}}, {"quantity": "the formation energy at charge −1, in eV", "methods_and_checks": ["Plane-wave PAW DFT in our DFT code, in periodic amorphous cells of about 72 metal atoms that a learned potential quenched and r²SCAN relaxed. r²SCAN found the structures, and the hybrids are single points there. DD-PBE0 has 1/ε∞ of exact exchange, and HISS is a double range-separated hybrid. Each site is an O that was chosen beside its cell's widest void. \"HSE06, relaxed\" is no single point, but has each structure converged again in HSE06. At each charge DFT relaxed starting structures about the site. Where a first round of those gave a form of the wanted sort, with an even number of electrons, a learned potential proposed more. The lowest form of that sort was taken, which needn't be the lowest in the cell. Where hops were searched, it then settled, step by step, into any lower minimum that it reaches with its charge kept, either over less than 0.2 eV or, if that minimum is no hop away, by a way no higher than its lowest hop. The film wasn't annealed about it. The two added O stay bonded: as a molecule at 0, a superoxide at −1 and a peroxide at −2. Unlike other even forms, the molecule was relaxed with spin, as a triplet, and has to keep at least 1.4 of its spin of 2 on its own atoms. Two separate added O may lie lower, and so may the charge −4, as two oxide ions. The first starts lay within about 3.5 Å of the chosen O, and were followed wherever they relaxed to. No dispersion correction was added, which would lower a molecule's energy in the film. Its turning and rattling are treated as harmonic vibrations, which is crude in a wide void. A formation energy has the Fermi level at the same method's conduction edge, counts O from ½O₂ at rest, and has Kumagai and Oba's correction for a charge's images. A level (q/q′) is the Fermi level at which those charges' lowest forms tie. Unless they say otherwise, levels are counted from the same method's conduction edge in the perfect cell, with its atoms at rest, so a positive one is in the band. The valence edge is that cell's highest filled level, and a level under it means that the holes would rather be in the band. Two charges' forms may lie at different places, and what is calculated from both then includes the energy of that move. A site that has no such form, as one that traps nothing, has no value. At 30 sites of ten such defects in three compositions, r²SCAN's search was repeated with up to twice the starts and other random shakes. Of their 55 forms, 51 kept their energy within 0.05 eV. The other four differed by 0.3 to 0.5 eV (20 to 35% of r²SCAN's mean gap), two each way, so a search can miss a lower form. In cells four times as large, relaxed again in r²SCAN at the lower cutoff and with no new search, 55 formation energies moved by 0.13 eV, and 39 levels by 0.12 (root mean squares; both about 9% of that gap). Those of charged added O, of two holes and of two trapped electrons moved by up to 0.5. At the same structures, 16 r²SCAN levels differed in VASP by 0.04 eV, and 47 formation energies by 0.08 (root mean squares; 3 and 6% of that gap). From each method's conduction edge, 27 two-electron levels of added O, and of N, F or Cl in an O's place, lay on average 0.60 eV higher in r²SCAN than in the RPA with G₀W₀'s edge, and 0.42 higher in HSE06 (20 and 14% of G₀W₀'s gap). DD-PBE0's and HISS's differed from the RPA's by 2 and 4% of it (root mean squares). No energy or level of this defect in an amorphous film was compared with a measurement, so those and their trends with composition are unchecked. We found no sound measured energy of a peroxide of In, Ga or Zn. In crystals, the enthalpies of making Li₂O₂, SrO₂ and BaO₂ from their metals' oxides and O₂ were compared with measured ones, at 298 K and with r²SCAN's harmonic modes. HSE06's were too high by 0.29 eV for each added O (a root mean square; 49% of their size), which misses our bar of 0.2 eV, DD-PBE0's by 49%, HISS's by 41% and r²SCAN's by 27%. HSE06's changes between metals were off by 17% of the measured changes, within our bar of 50%. HSE06's gap of amorphous InGaZnO₄ is 21% under measured ones, and DD-PBE0's and HISS's are 8 to 9% over."], "members": [{"member": "cell 1, site 118", "r²SCAN": 0.36, "HSE06": 0.74, "DD-PBE0": 0.37, "HSE06, relaxed": 0.68}, {"member": "cell 2, site 118", "r²SCAN": 0.14, "HSE06": 0.38, "DD-PBE0": 0.0, "HSE06, relaxed": 0.3}, {"member": "cell 3, site 156", "r²SCAN": 0.52, "HSE06": 0.83, "DD-PBE0": 0.45, "HSE06, relaxed": 0.78}, {"member": "cell 4, site 116", "note": "Its defect led to a lower form of the cell.", "r²SCAN": 0.7, "HSE06": 0.92, "DD-PBE0": 0.54, "HSE06, relaxed": 0.87}, {"member": "cell 5, site 91", "note": "One of its forms is shallow in r²SCAN.", "r²SCAN": 0.71, "HSE06": 1.02, "DD-PBE0": 0.64, "HSE06, relaxed": 0.97}, {"member": "cell 6, site 149", "r²SCAN": -0.17, "HSE06": 0.13, "DD-PBE0": -0.24, "HSE06, relaxed": 0.09}, {"member": "cell 7, site 152", "r²SCAN": -0.07, "HSE06": 0.19, "DD-PBE0": -0.2, "HSE06, relaxed": 0.13}], "agreement": {"margin": 0.05, "all methods": {"on_each_member's_sign": {"agree": 4, "disagree": 3}, "on_each_pair's_order": {"agree": 16, "disagree": 1, "too_close_to_tell": 4}}, "HSE06 against r²SCAN": {"on_each_member's_sign": {"agree": 5, "disagree": 2}, "on_each_pair's_order": {"agree": 20, "disagree": 0, "too_close_to_tell": 1}, "mean_difference": 0.289, "mean_absolute_difference_as_percent_of_the_mean_size": 75.7, "mean_absolute_difference_in_changes_between_members_as_percent_of_their_mean_size": 14.7}, "DD-PBE0 against r²SCAN": {"on_each_member's_sign": {"agree": 6, "disagree": 0, "too_close_to_tell": 1}, "on_each_pair's_order": {"agree": 19, "disagree": 0, "too_close_to_tell": 2}, "mean_difference": -0.09, "mean_absolute_difference_as_percent_of_the_mean_size": 24.3, "mean_absolute_difference_in_changes_between_members_as_percent_of_their_mean_size": 15.6}, "HSE06, relaxed against r²SCAN": {"on_each_member's_sign": {"agree": 5, "disagree": 2}, "on_each_pair's_order": {"agree": 19, "disagree": 0, "too_close_to_tell": 2}, "mean_difference": 0.233, "mean_absolute_difference_as_percent_of_the_mean_size": 61.0, "mean_absolute_difference_in_changes_between_members_as_percent_of_their_mean_size": 15.8}}}, {"quantity": "the formation energy at charge −2, in eV", "methods_and_checks": ["Plane-wave PAW DFT in our DFT code, in periodic amorphous cells of about 72 metal atoms that a learned potential quenched and r²SCAN relaxed. r²SCAN found the structures, and the hybrids are single points there. DD-PBE0 has 1/ε∞ of exact exchange, and HISS is a double range-separated hybrid. Each site is an O that was chosen beside its cell's widest void. \"HSE06, relaxed\" is no single point, but has each structure converged again in HSE06. At each charge DFT relaxed starting structures about the site. Where a first round of those gave a form of the wanted sort, with an even number of electrons, a learned potential proposed more. The lowest form of that sort was taken, which needn't be the lowest in the cell. Where hops were searched, it then settled, step by step, into any lower minimum that it reaches with its charge kept, either over less than 0.2 eV or, if that minimum is no hop away, by a way no higher than its lowest hop. The film wasn't annealed about it. The two added O stay bonded: as a molecule at 0, a superoxide at −1 and a peroxide at −2. Unlike other even forms, the molecule was relaxed with spin, as a triplet, and has to keep at least 1.4 of its spin of 2 on its own atoms. Two separate added O may lie lower, and so may the charge −4, as two oxide ions. The first starts lay within about 3.5 Å of the chosen O, and were followed wherever they relaxed to. No dispersion correction was added, which would lower a molecule's energy in the film. Its turning and rattling are treated as harmonic vibrations, which is crude in a wide void. A formation energy has the Fermi level at the same method's conduction edge, counts O from ½O₂ at rest, and has Kumagai and Oba's correction for a charge's images. A level (q/q′) is the Fermi level at which those charges' lowest forms tie. Unless they say otherwise, levels are counted from the same method's conduction edge in the perfect cell, with its atoms at rest, so a positive one is in the band. The valence edge is that cell's highest filled level, and a level under it means that the holes would rather be in the band. Two charges' forms may lie at different places, and what is calculated from both then includes the energy of that move. A site that has no such form, as one that traps nothing, has no value. At 30 sites of ten such defects in three compositions, r²SCAN's search was repeated with up to twice the starts and other random shakes. Of their 55 forms, 51 kept their energy within 0.05 eV. The other four differed by 0.3 to 0.5 eV (20 to 35% of r²SCAN's mean gap), two each way, so a search can miss a lower form. In cells four times as large, relaxed again in r²SCAN at the lower cutoff and with no new search, 55 formation energies moved by 0.13 eV, and 39 levels by 0.12 (root mean squares; both about 9% of that gap). Those of charged added O, of two holes and of two trapped electrons moved by up to 0.5. At the same structures, 16 r²SCAN levels differed in VASP by 0.04 eV, and 47 formation energies by 0.08 (root mean squares; 3 and 6% of that gap). From each method's conduction edge, 27 two-electron levels of added O, and of N, F or Cl in an O's place, lay on average 0.60 eV higher in r²SCAN than in the RPA with G₀W₀'s edge, and 0.42 higher in HSE06 (20 and 14% of G₀W₀'s gap). DD-PBE0's and HISS's differed from the RPA's by 2 and 4% of it (root mean squares). No energy or level of this defect in an amorphous film was compared with a measurement, so those and their trends with composition are unchecked. We found no sound measured energy of a peroxide of In, Ga or Zn. In crystals, the enthalpies of making Li₂O₂, SrO₂ and BaO₂ from their metals' oxides and O₂ were compared with measured ones, at 298 K and with r²SCAN's harmonic modes. HSE06's were too high by 0.29 eV for each added O (a root mean square; 49% of their size), which misses our bar of 0.2 eV, DD-PBE0's by 49%, HISS's by 41% and r²SCAN's by 27%. HSE06's changes between metals were off by 17% of the measured changes, within our bar of 50%. HSE06's gap of amorphous InGaZnO₄ is 21% under measured ones, and DD-PBE0's and HISS's are 8 to 9% over."], "members": [{"member": "cell 1, site 118", "r²SCAN": 0.04, "HSE06": 0.17, "DD-PBE0": -0.57, "HSE06, relaxed": 0.07}, {"member": "cell 2, site 118", "note": "One of its forms is shallow in r²SCAN.", "r²SCAN": 0.19, "HSE06": 0.2, "DD-PBE0": -0.54, "HSE06, relaxed": 0.12}, {"member": "cell 3, site 156", "r²SCAN": 0.26, "HSE06": 0.4, "DD-PBE0": -0.33, "HSE06, relaxed": 0.34}, {"member": "cell 4, site 116", "note": "Its defect led to a lower form of the cell.", "r²SCAN": -0.06, "HSE06": -0.1, "DD-PBE0": -0.87, "HSE06, relaxed": -0.2}, {"member": "cell 5, site 91", "r²SCAN": 0.8, "HSE06": 0.84, "DD-PBE0": 0.09, "HSE06, relaxed": 0.77}, {"member": "cell 6, site 149", "note": "One of its forms is shallow in r²SCAN.", "r²SCAN": 0.12, "HSE06": 0.32, "DD-PBE0": -0.4, "HSE06, relaxed": 0.24}, {"member": "cell 7, site 152", "r²SCAN": -0.13, "HSE06": -0.12, "DD-PBE0": -0.88, "HSE06, relaxed": -0.2}], "agreement": {"margin": 0.05, "all methods": {"on_each_member's_sign": {"agree": 2, "disagree": 5}, "on_each_pair's_order": {"agree": 17, "disagree": 4}}, "HSE06 against r²SCAN": {"on_each_member's_sign": {"agree": 6, "disagree": 0, "too_close_to_tell": 1}, "on_each_pair's_order": {"agree": 18, "disagree": 1, "too_close_to_tell": 2}, "mean_difference": 0.07, "mean_absolute_difference_as_percent_of_the_mean_size": 35.6, "mean_absolute_difference_in_changes_between_members_as_percent_of_their_mean_size": 30.7}, "DD-PBE0 against r²SCAN": {"on_each_member's_sign": {"agree": 3, "disagree": 3, "too_close_to_tell": 1}, "on_each_pair's_order": {"agree": 18, "disagree": 1, "too_close_to_tell": 2}, "mean_difference": -0.674, "mean_absolute_difference_as_percent_of_the_mean_size": 295.0, "mean_absolute_difference_in_changes_between_members_as_percent_of_their_mean_size": 36.6}, "HSE06, relaxed against r²SCAN": {"on_each_member's_sign": {"agree": 6, "disagree": 0, "too_close_to_tell": 1}, "on_each_pair's_order": {"agree": 18, "disagree": 1, "too_close_to_tell": 2}, "mean_difference": -0.0114, "mean_absolute_difference_as_percent_of_the_mean_size": 33.8, "mean_absolute_difference_in_changes_between_members_as_percent_of_their_mean_size": 33.0}}}]}